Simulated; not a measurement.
{"series": "Ions by the loss of F from WHₙF4, in the gas", "what_changes": "the number of H ligands, n", "about": "These values are gathered from the members' own records, and the series may have further members that aren't given here. A pair of members is compared in the methods that have both. The methods disagree on it if two put it in opposite orders, each by more than any stated margin, and it's otherwise too close to tell if one is within that margin. Signs are counted likewise. A percentage is null where the mean size is within the margin. Agreement between methods doesn't show that they're right.", "quantities": [{"quantity": "the threshold at 0 K of dissociative attachment, with the electron on what is lost, in eV", "methods_and_checks": ["A threshold is the least energy that an electron has to bring for the parts at rest, with no barrier or resonance calculated, and a negative one means that the step gives out energy. Single points in PySCF, in a triple-zeta basis with diffuse functions (quadruple zeta for CCSD(T)), on ωB97X-D3(BJ) structures, with a shared spin–orbit shift and, unless the value is vertical, zero-point energy. A member may never have been made. Each ion has the lowest form that any start reached. Other isomers weren't searched for, and may lie lower. Thresholds of attachment aren't checked against measurements."], "members": [{"member": "e⁻ + WF4 → WF3 + F⁻", "note": "The doublet of WF3 lies too close to its quartet to be sure of its spin.", "ωB97M-V": 2.17, "PBE0-D3(BJ)": 1.98, "r²SCAN-D4": 2.27, "B2GP-PLYP-D3(BJ)": 2.12, "CCSD(T)": 2.11}, {"member": "e⁻ + WHF4 → WHF3 + F⁻", "ωB97M-V": 1.55, "PBE0-D3(BJ)": 1.6, "r²SCAN-D4": 1.84, "B2GP-PLYP-D3(BJ)": 1.57, "CCSD(T)": 1.54}, {"member": "e⁻ + WH2F4 → WH2F3 + F⁻", "ωB97M-V": 1.45, "PBE0-D3(BJ)": 1.56, "r²SCAN-D4": 1.84, "B2GP-PLYP-D3(BJ)": 1.51, "CCSD(T)": 1.48}], "agreement": {"margin": 0.05, "all methods": {"on_each_member's_sign": {"agree": 3, "disagree": 0}, "on_each_pair's_order": {"agree": 2, "disagree": 0, "too_close_to_tell": 1}}, "PBE0-D3(BJ) against ωB97M-V": {"on_each_member's_sign": {"agree": 3, "disagree": 0}, "on_each_pair's_order": {"agree": 2, "disagree": 0, "too_close_to_tell": 1}, "mean_difference": -0.01, "mean_absolute_difference_as_percent_of_the_mean_size": 6.8, "mean_absolute_difference_in_changes_between_members_as_percent_of_their_mean_size": 41.7}, "r²SCAN-D4 against ωB97M-V": {"on_each_member's_sign": {"agree": 3, "disagree": 0}, "on_each_pair's_order": {"agree": 2, "disagree": 0, "too_close_to_tell": 1}, "mean_difference": 0.26, "mean_absolute_difference_as_percent_of_the_mean_size": 15.1, "mean_absolute_difference_in_changes_between_members_as_percent_of_their_mean_size": 40.3}, "B2GP-PLYP-D3(BJ) against ωB97M-V": {"on_each_member's_sign": {"agree": 3, "disagree": 0}, "on_each_pair's_order": {"agree": 3, "disagree": 0}, "mean_difference": 0.01, "mean_absolute_difference_as_percent_of_the_mean_size": 2.5, "mean_absolute_difference_in_changes_between_members_as_percent_of_their_mean_size": 15.3}, "CCSD(T) against ωB97M-V": {"on_each_member's_sign": {"agree": 3, "disagree": 0}, "on_each_pair's_order": {"agree": 3, "disagree": 0}, "mean_difference": -0.0133, "mean_absolute_difference_as_percent_of_the_mean_size": 1.9, "mean_absolute_difference_in_changes_between_members_as_percent_of_their_mean_size": 12.5}}}, {"quantity": "the threshold at 0 K of dissociative ionisation, in eV", "methods_and_checks": ["A threshold is the least energy that an electron has to bring for the parts at rest, with no barrier or resonance calculated, and a negative one means that the step gives out energy. Single points in PySCF, in a triple-zeta basis with diffuse functions (quadruple zeta for CCSD(T)), on ωB97X-D3(BJ) structures, with a shared spin–orbit shift and, unless the value is vertical, zero-point energy. A member may never have been made. Each ion has the lowest form that any start reached. Other isomers weren't searched for, and may lie lower. The check that follows covers only the members that are marked as within it. On 16 measured thresholds of dissociative ionisation (of halomethanes, three hydrides and three carbonyls), ωB97M-V is off by a mean of 0.25 eV (2.1%), which passes the limit of 3% that was set beforehand, as do its trends."], "members": [{"member": "e⁻ + WF4 → WF3⁺ + F + 2 e⁻", "note": "The methods disagree on the spin of WF3⁺: the triplet is lower in PBE0-D3(BJ) and B2GP-PLYP-D3(BJ), by up to 0.09 eV. The relaxed WF3⁺ is taken as the singlet in every method. In ωB97M-V, WF3⁺ is a mixture of spins (⟨S²⟩ is 0.47, against 0.00 for a pure singlet), and no energy is corrected for that.", "ωB97M-V": 13.88, "PBE0-D3(BJ)": 13.72, "r²SCAN-D4": 13.83, "B2GP-PLYP-D3(BJ)": 13.9, "CCSD(T)": 13.96}, {"member": "e⁻ + WHF4 → WHF3⁺ + F + 2 e⁻", "ωB97M-V": 13.55, "PBE0-D3(BJ)": 13.43, "r²SCAN-D4": 13.58, "B2GP-PLYP-D3(BJ)": 13.51, "CCSD(T)": 13.54}, {"member": "e⁻ + WH2F4 → WH2F3⁺ + F + 2 e⁻", "ωB97M-V": 13.46, "PBE0-D3(BJ)": 13.35, "r²SCAN-D4": 13.52, "B2GP-PLYP-D3(BJ)": 13.41, "CCSD(T)": 13.43}], "agreement": {"margin": 0.05, "all methods": {"on_each_member's_sign": {"agree": 3, "disagree": 0}, "on_each_pair's_order": {"agree": 3, "disagree": 0}}, "PBE0-D3(BJ) against ωB97M-V": {"on_each_member's_sign": {"agree": 3, "disagree": 0}, "on_each_pair's_order": {"agree": 3, "disagree": 0}, "mean_difference": -0.13, "mean_absolute_difference_as_percent_of_the_mean_size": 1.0, "mean_absolute_difference_in_changes_between_members_as_percent_of_their_mean_size": 11.9}, "r²SCAN-D4 against ωB97M-V": {"on_each_member's_sign": {"agree": 3, "disagree": 0}, "on_each_pair's_order": {"agree": 3, "disagree": 0}, "mean_difference": 0.0133, "mean_absolute_difference_as_percent_of_the_mean_size": 0.3, "mean_absolute_difference_in_changes_between_members_as_percent_of_their_mean_size": 26.2}, "B2GP-PLYP-D3(BJ) against ωB97M-V": {"on_each_member's_sign": {"agree": 3, "disagree": 0}, "on_each_pair's_order": {"agree": 3, "disagree": 0}, "mean_difference": -0.0233, "mean_absolute_difference_as_percent_of_the_mean_size": 0.3, "mean_absolute_difference_in_changes_between_members_as_percent_of_their_mean_size": 16.7}, "CCSD(T) against ωB97M-V": {"on_each_member's_sign": {"agree": 3, "disagree": 0}, "on_each_pair's_order": {"agree": 3, "disagree": 0}, "mean_difference": 0.0133, "mean_absolute_difference_as_percent_of_the_mean_size": 0.3, "mean_absolute_difference_in_changes_between_members_as_percent_of_their_mean_size": 26.2}}}, {"quantity": "the threshold at 0 K of dissociative attachment, with the electron on what remains, in eV", "methods_and_checks": ["A threshold is the least energy that an electron has to bring for the parts at rest, with no barrier or resonance calculated, and a negative one means that the step gives out energy. Single points in PySCF, in a triple-zeta basis with diffuse functions (quadruple zeta for CCSD(T)), on ωB97X-D3(BJ) structures, with a shared spin–orbit shift and, unless the value is vertical, zero-point energy. A member may never have been made. Each ion has the lowest form that any start reached. Other isomers weren't searched for, and may lie lower. Thresholds of attachment aren't checked against measurements."], "members": [{"member": "e⁻ + WF4 → WF3⁻ + F", "ωB97M-V": 4.25, "PBE0-D3(BJ)": 4.11, "r²SCAN-D4": 4.45, "B2GP-PLYP-D3(BJ)": 4.22, "CCSD(T)": 4.14}, {"member": "e⁻ + WHF4 → WHF3⁻ + F", "note": "The methods disagree on the spin of WHF3⁻: the quartet is lower in PBE0-D3(BJ), by up to 0.02 eV. The relaxed WHF3⁻ is taken as the doublet in every method.", "ωB97M-V": 3.4, "PBE0-D3(BJ)": 3.55, "r²SCAN-D4": 3.84, "B2GP-PLYP-D3(BJ)": 3.48, "CCSD(T)": 3.34}, {"member": "e⁻ + WH2F4 → WH2F3⁻ + F", "note": "The triplet of WH2F3⁻ lies too close to its singlet to be sure of its spin. In ωB97M-V, WH2F3⁻ is a mixture of spins (⟨S²⟩ is 0.32, against 0.00 for a pure singlet), and no energy is corrected for that.", "ωB97M-V": 2.56, "PBE0-D3(BJ)": 2.73, "r²SCAN-D4": 3.08, "B2GP-PLYP-D3(BJ)": 2.74, "CCSD(T)": 2.55}], "agreement": {"margin": 0.05, "all methods": {"on_each_member's_sign": {"agree": 3, "disagree": 0}, "on_each_pair's_order": {"agree": 3, "disagree": 0}}, "PBE0-D3(BJ) against ωB97M-V": {"on_each_member's_sign": {"agree": 3, "disagree": 0}, "on_each_pair's_order": {"agree": 3, "disagree": 0}, "mean_difference": 0.06, "mean_absolute_difference_as_percent_of_the_mean_size": 4.5, "mean_absolute_difference_in_changes_between_members_as_percent_of_their_mean_size": 18.3}, "r²SCAN-D4 against ωB97M-V": {"on_each_member's_sign": {"agree": 3, "disagree": 0}, "on_each_pair's_order": {"agree": 3, "disagree": 0}, "mean_difference": 0.387, "mean_absolute_difference_as_percent_of_the_mean_size": 11.4, "mean_absolute_difference_in_changes_between_members_as_percent_of_their_mean_size": 18.9}, "B2GP-PLYP-D3(BJ) against ωB97M-V": {"on_each_member's_sign": {"agree": 3, "disagree": 0}, "on_each_pair's_order": {"agree": 3, "disagree": 0}, "mean_difference": 0.0767, "mean_absolute_difference_as_percent_of_the_mean_size": 2.8, "mean_absolute_difference_in_changes_between_members_as_percent_of_their_mean_size": 12.4}, "CCSD(T) against ωB97M-V": {"on_each_member's_sign": {"agree": 3, "disagree": 0}, "on_each_pair's_order": {"agree": 3, "disagree": 0}, "mean_difference": -0.06, "mean_absolute_difference_as_percent_of_the_mean_size": 1.8, "mean_absolute_difference_in_changes_between_members_as_percent_of_their_mean_size": 5.9}}}]}